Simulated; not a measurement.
{"formula": "LaY2Sb", "space_group": "Cmcm", "property": "plasma frequency and Fermi velocity", "method": {"name": "r²SCAN+rVV10", "program": "The DFT code and BoltzTraP2 26.3.1", "known_error": "In our tests on 28 metals, its plasma frequencies missed the measured ones by 13% in the median and were mostly too high, most of all in the magnets Fe and FeSn, at 1.7 and 2.6 times the measured."}, "notes": ["BoltzTraP2 interpolated the bands from 144 irreducible k-points. The sums over the Fermi surface are at 300 K, without spin–orbit coupling. The plasma frequency is Drude's, unscreened. All electrons are taken to have one mean free path λ, which isn't calculated. Correlations that make electrons heavier are left out.", "These are the figures of the magnetic order that is given, and can change much with that order.", "The remaining notes are on the crystal's structure and ground state.", "r²SCAN+rVV10 can give a metal moments that are too large, or that the real one lacks, and can choose the wrong order."], "caution": "The crystal's structure or ground state is in some doubt; see the notes after the results.", "values": {"plasma_frequency_eV": 1.97, "rms_fermi_velocity_1e5_m_per_s": 2.66, "resistivity_times_mean_free_path_1e-16_ohm_m2": 37.1, "lowest_plasma_frequency_eV": 1.28, "highest_plasma_frequency_eV": 2.62, "resistivity_times_mean_free_path_along_best_axis_1e-16_ohm_m2": 22.6, "resistivity_times_mean_free_path_along_worst_axis_1e-16_ohm_m2": 76.3, "spin_polarisation_of_current_percent": 78}, "structure": {"cell": {"a": 4.213, "b": 12.456, "c": 9.647}, "sites": [["La", "4c", 0, 0.0552, 0.25], ["Y", "8f", 0, 0.3611, 0.0438], ["Sb", "4c", 0, 0.7634, 0.25]], "relaxed_in": "r²SCAN+rVV10", "starting_structure": "a calculated one from the Alexandria database"}, "ground_state": {"method": "r²SCAN+rVV10", "program": "dft", "energy_above_hull_meV_per_atom": 42, "magnetic_order": "ferromagnetic", "kind_of_order_is_decided_in_this_method": false}, "notes_on_the_results": {"notes": ["The plasma frequency is 2.62 eV along a, 1.76 along c and 1.28 along b, with a root mean square of 1.97.", "The resistivity times λ is 22.6 × 10⁻¹⁶ Ω m² along a, 42.4 along c and 76.3 along b, with a harmonic mean of 37.1.", "The mean plasma frequency is 1.86 eV for the majority spin and 0.65 eV for the minority spin, which add in squares. In these sums the two spins have 0.52 and 0.14 states per eV and atom, with root-mean-square velocities of 2.83 and 1.89 × 10⁵ m/s. With one relaxation time, the current's spin polarisation is 78%, in favour of the majority spin.", "The remaining notes are on the crystal's structure and ground state.", "The magnetic order is undecided, since the lowest states are too close to rank with confidence.", "In its magnetic order, a distortion shifts atoms by up to 0.01 Å, which is averaged out in the structure that is given."]}, "run_times": {"this_property": ["r²SCAN+rVV10 single point with band energies, 3 runs (8 atoms, 400 k-points, spin-polarised): from 55 s (bands at 66 k-points) to 79 s (bands at 320 k-points) on 16 vCPUs (AMD EPYC), summing to 3.2 min.", "BoltzTraP2, band interpolation and Boltzmann transport, 2 runs (8 atoms, 12 bands): 3 s (66 irreducible k-points) and 3 s (144 irreducible k-points) on 4 vCPUs (AMD EPYC).", "Together these used 51 vCPU-minutes."]}}